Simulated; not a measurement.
{"formula": "Y2Au4GaAl3", "space_group": "P-4m2", "property": "plasma frequency and Fermi velocity", "method": {"name": "r²SCAN", "program": "The DFT code and BoltzTraP2 26.3.1", "known_error": "In our tests on 28 metals, its plasma frequencies missed the measured ones by 13% in the median and were mostly too high, most of all in the magnets Fe and FeSn, at 1.7 and 2.6 times the measured."}, "notes": ["BoltzTraP2 interpolated the bands from 1672 irreducible k-points. The sums over the Fermi surface are at 300 K, without spin–orbit coupling. The plasma frequency is Drude's, unscreened. All electrons are taken to have one mean free path λ, which isn't calculated. Correlations that make electrons heavier are left out."], "values": {"plasma_frequency_eV": 5.47, "rms_fermi_velocity_1e5_m_per_s": 7.41, "resistivity_times_mean_free_path_1e-16_ohm_m2": 12.7, "lowest_plasma_frequency_eV": 4.32, "highest_plasma_frequency_eV": 5.96, "resistivity_times_mean_free_path_along_best_axis_1e-16_ohm_m2": 10.8, "resistivity_times_mean_free_path_along_worst_axis_1e-16_ohm_m2": 19.9}, "structure": {"cell": {"a": 4.31, "c": 10.487}, "sites": [["Y", "2g", 0, 0.5, 0.2501], ["Au", "1a", 0, 0, 0], ["Au", "1b", 0.5, 0.5, 0], ["Au", "2g", 0, 0.5, 0.6352], ["Ga", "1c", 0.5, 0.5, 0.5], ["Al", "1d", 0, 0, 0.5], ["Al", "2g", 0, 0.5, 0.8689]], "relaxed_in": "r²SCAN", "starting_structure": "a calculated one from the Alexandria database"}, "ground_state": {"method": "r²SCAN", "program": "dft", "energy_above_hull_meV_per_atom": 9, "magnetic_order": "none"}, "notes_on_the_results": {"notes": ["The plasma frequency is 5.96 eV in the ab plane and 4.32 along c, with a root mean square of 5.47. On their own k-mesh, these sums have 0.41 states per eV and atom at the Fermi level.", "The resistivity times λ is 10.8 × 10⁻¹⁶ Ω m² in the ab plane and 19.9 along c, with a harmonic mean of 12.7."]}, "run_times": {"this_property": ["r²SCAN single point with band energies (10 atoms, 256 k-points, bands at 50 k-points): 26 s on 4 vCPUs (AMD EPYC).", "r²SCAN single point with band energies, 9 runs (10 atoms, 256 k-points): from 9 s (bands at 115 k-points) to 30 s (bands at 320 k-points) on 16 vCPUs (AMD EPYC), summing to 3.4 min.", "BoltzTraP2, band interpolation and Boltzmann transport, 5 runs (10 atoms, 6 bands): from 8 s (115 irreducible k-points) to 29 s (1,672 irreducible k-points) on 4 vCPUs (AMD EPYC), summing to 65 s.", "Together these used 61 vCPU-minutes."]}}